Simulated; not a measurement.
{"material": "amorphous Si₅₀K₃₀Ge₂₀ oxide", "nominal_atomic_percent": {"Ge": 7.84, "K": 11.76, "O": 60.78, "Si": 19.61}, "how_its_cells_were_made": "The learned potential PET-MAD-S 1.6 cooled 6 melts of about 102 atoms (starting temperature 3700 to 4200 K) at 81 to 91 K/ps, with its pressure corrected to DFT's, to 45% of their starting temperature, and then to 300 K in a few ps. VASP, in r²SCAN+rVV10 without spin, then relaxed each glass's atoms and volume at 0 K. Springs kept the hot anions from pairing. So fast a quench leaves more disorder than a real glass has, and the composition may really crystallise or unmix.", "cells": 6, "density": {"method": "The volume that VASP's r²SCAN+rVV10 gave after the learned potential's quench.", "known_error": "It was 4% from the measured density (root mean square) in 45 oxide glasses and dense films.", "caution": "Some of these results are doubtful; see the notes after them.", "g_per_cm3": 2.63, "notes_on_the_results": {"caution": ["In cells 3 and 4, 8.3% of the volume lies over 2.2 Å from any atom, where another cell of this glass has 1%. Such holes can put the density, the conductivity and the dielectric constants far under a dense film's."]}}, "thermal_conductivity": {"method": "Calculated by the harmonic theory of Allen and Feldman, in r²SCAN+rVV10 without spin, by our plane-wave PAW DFT code. That relaxed each cell's atoms again at its volume, to 0.003 eV/Å, and found its force constants by perturbation theory, at 500 eV and Γ. They were interpolated to 4×4×4 wavevectors, with the long-ranged forces of the Born charges. A mode's diffusivity sums its couplings to the others by the heat flux, and we gave that sum's delta function a Gaussian's standard deviation of 1.2 meV, which is four spacings of the lower half of the modes. The modes have Bose–Einstein statistics, and the structure is frozen at every temperature. Anharmonicity, the long free paths of sound waves, any electrons' heat and a film's interfaces are left out.", "known_error": "It usually reads low, and it failed its check on films. For about 55 bulk oxide glasses at room temperature, it gave a median 0.8 of the measured value, and 0.65 to 1.1 for eight in ten. About a quarter of those were measured as diffusivities, which we multiplied by our own heat capacities. For 19 oxide and nitride films the median was 0.8 too, but that range was 0.5 to 1.6, and it predicted the changes between one laboratory's films no better than assuming none. In–Zn and In–Ga–Zn oxides read 0.45 to 0.75, and no oxide of Hf or Zr could be checked. Other temperatures are nearly unchecked, and the cold values can be much lower still, as Si₃N₄'s was at 100 K.", "numerical_tests": "In tests on three to fourteen oxide cells each, other k-points, a higher cutoff or HSE06 moved the value at 300 K by under 2%. Twice the atoms moved Al₂O₃'s by 2%, and SiO₂'s by −1 ± 8%. VASP's force constants, with our own sum, agreed within 3% in two cells.", "cautions": ["Some of these results are doubtful; see the notes after them."], "at_300_k_w_per_m_k": 0.56, "its_standard_error_over_the_cells": 0.02, "by_cell_at_300_k_w_per_m_k": {"1": 0.609, "2": 0.476, "3": 0.541, "4": 0.508, "5": 0.609, "6": 0.615}, "thermal_diffusivity_at_300_k_mm2_per_s": 0.324, "by_temperature_w_per_m_k": {"100 K": 0.35, "150 K": 0.438, "200 K": 0.493, "250 K": 0.531, "300 K": 0.56, "400 K": 0.599, "500 K": 0.625, "600 K": 0.641}, "notes_on_the_results": {"cautions": ["In cell 5, some interpolated modes away from Γ are imaginary, and are left out."]}}, "minimum_thermal_conductivity": {"method": "Cahill and Pohl's formula, for comparison, with the speeds of sound from Voigt's averages of VASP's r²SCAN+rVV10 elastic constants. For those a learned potential proposed how the ions follow a strain.", "known_error": "For about 75 oxides and nitrides, the value at 300 K was a median 1.0 times the measured one, and 0.7 to 1.6 for eight in ten. Such cells' Young's moduli average about a fifth under the measured ones, so the speeds are probably a tenth low.", "longitudinal_and_transverse_speeds_km_per_s": [4.28, 2.5], "at_300_k_w_per_m_k": 0.75, "at_high_temperature_w_per_m_k": 0.81}, "thermodynamics": {"method": "Our harmonic sums over the same r²SCAN+rVV10 modes of our DFT code, at constant volume.", "known_error": "They weren't checked against measurements. They leave out anharmonicity, expansion, the glass transition and the configurational entropy.", "heat_capacity_j_per_g_k": {"100 K": 0.301, "150 K": 0.423, "200 K": 0.517, "250 K": 0.594, "300 K": 0.657, "400 K": 0.75, "500 K": 0.812, "600 K": 0.853}, "vibrational_entropy_at_300_k_j_per_k_and_mole_of_atoms": 19.3, "zero_point_energy_mev_per_atom": 85.8}, "vibrations": {"method": "Our sums over the same harmonic r²SCAN+rVV10 modes and Allen–Feldman diffusivities of our DFT code, with the cells pooled. A participation ratio is 1 where all atoms share a mode's energy equally.", "known_error": "They weren't checked against measurements. In four cells of various glasses, VASP's wavenumbers agreed within about 5 cm⁻¹ (root mean square). So small a cell describes the lowest band poorly, and overstates a localised mode's participation ratio.", "columns": ["per cent of the modes", "their mean diffusivity in mm²/s", "per cent of the conductivity at 300 K", "their mean participation ratio at Γ", "per cent of the infrared intensity at Γ, by the Born charges of every cell"], "by_wavenumber_per_cm": {"0 to 100": [12.0, 0.553, 30.2, 0.25, 0.8], "100 to 200": [16.9, 0.446, 33.3, 0.33, 2.4], "200 to 300": [13.4, 0.296, 16.3, 0.39, 3.6], "300 to 400": [11.3, 0.219, 9.1, 0.37, 5.0], "400 to 500": [9.0, 0.177, 5.1, 0.34, 7.5], "500 to 600": [5.4, 0.089, 1.3, 0.19, 3.2], "600 to 700": [5.8, 0.109, 1.4, 0.2, 5.2], "700 to 800": [5.6, 0.109, 1.0, 0.18, 6.7], "800 to 900": [4.0, 0.055, 0.3, 0.07, 11.0], "900 to 1000": [5.4, 0.125, 0.7, 0.11, 23.1], "1000 to 1100": [6.9, 0.179, 1.0, 0.16, 20.5], "1100 to 1200": [4.2, 0.188, 0.5, 0.11, 10.9]}}, "dielectric_response": {"method": "Perturbation theory in r²SCAN+rVV10 by our DFT code, on a shifted 2×2×2 mesh, with the ions' part from the harmonic modes at Γ. One soft mode can dominate that part in a cell, so these are medians over every cell.", "known_error": "These weren't themselves checked against measurements. In 356 oxide cells both constants were a median 2% above those of a method in VASP, whose static constant erred by about 25% against measured oxides. That one was 1.6 to 1.8 times too high for five of nine films with much La or Zr, and only 0.4 to 0.6 of the four highest measured constants, those of Nb₂O₅, SrTa₂O₆, LaLuO₃ and a bismuth borate.", "electronic_dielectric_constant": 2.31, "static_dielectric_constant": 5.7, "mean_born_charges_e": {"Ge": 3.01, "K": 1.18, "O": -1.61, "Si": 3.07}}, "run_times": ["r²SCAN+rVV10 relaxation, perturbation theory with a field and Allen–Feldman sums in our DFT code, 6 runs (102 atoms): 577 to 664 s each on 16 vCPUs (AMD EPYC)."]}